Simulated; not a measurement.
{"fragment": "AlH3F", "formula": "AlH3F", "face": "RuAl(100)", "about": "Part of a network of reactions for the thermal atomic layer deposition of RuAl on itself. The slab was cut from the crystal at rev-vdW-DF2's lattice (a = 2.993 Å), and is 8.8 Å thick, with its lowest 57% of atoms held and Al outermost. In rev-vdW-DF2 it had the lowest surface energy of 8 endings of 5 low-index faces that aren't polar, each in its smallest cell, at chemical potentials midway between those of the film's equilibria with its two neighbouring solids. In rev-vdW-DF2's tests of this slab with Cl, CO and an adatom, a finer k-mesh than the energies' moved an energy of adsorption by up to 0.02 eV (0.9%), a wider cell (where the site was the same) by 0.02 eV (0.9%), and more held layers by 0.02 eV (1.2%), where the percentages are of those energies' mean size.", "method": "Plane-wave PAW DFT. rev-vdW-DF2 made the structures and vibrations, from starts that learned potentials proposed, and r²SCAN+rVV10, optB88-vdW and RPBE are single points on those structures. optB88-vdW is close kin to rev-vdW-DF2, so their agreement shows little, and RPBE has no dispersion, so it binds large fragments too weakly. A star marks what is adsorbed. Each fragment is alone in its cell on a clean face, where a film that grows is crowded and rough. Energies are electronic, with no zero-point energy unless they say so. The slab is Al48Ru36, with its lowest 48 atoms held, in a cell of 1.07 nm² by 25 Å, with a dipole correction. Its k-mesh is 2×2 shifted for structures and 3×3 for energies, which are extrapolated from a Gaussian smearing of 0.2 eV. Each energy had a search for lower electronic states. rev-vdW-DF2's also tested for a magnet, and the other methods have spin only where it found one. Free molecules and solids were relaxed in rev-vdW-DF2 too, in cells and meshes of their own, and each method has one cutoff for them and the slab. Atoms count as bonded within 1.22 times the sum of their covalent radii plus 0.1 Å, and hollows of different stacking aren't told apart. Wavenumbers are with the slab held still, so by the reduced mass the stretch of a bond to one of its atoms is too low, by up to about half where that atom is much the lighter.", "search": "The learned potential PET-MAD relaxed 40 starts, which were made by docking it at random sites. It then tried 16 changes to the lowest. Another learned potential relaxed 96 more starts. DFT relaxed 2 of the proposed structures.", "known_errors": ["Against 9 binding energies of H, O and small molecules on Ru, Rh and Ir, derived from measurements, the mean absolute error was 0.33 eV (29% of the mean size) in rev-vdW-DF2, 0.49 (43%) in r²SCAN+rVV10, 0.33 (29%) in optB88-vdW and 0.29 (25%) in RPBE. In rev-vdW-DF2, all of them were too strong. RPBE's error is mostly that of NH₃ and two alkanes, which it binds too weakly or not at all. In rev-vdW-DF2, 7 differences between them of over 0.2 eV (0.61 on average) were 25% off, and 100% had the right sign. So rev-vdW-DF2 missed our pass mark (0.2 eV and 25%, with differences under 50% off and 85% right in sign). Trends between faces are barely tested. No measured case had a halogen, a precursor or a large ligand, or was on Mo or a compound.", "In all 26 whole reactions that were checked against tabulated enthalpies (of metal halides, carbonyls and RuO₄), all four methods put the way from the gaseous precursor to the film too far uphill, by a mean 1.6 to 1.9 eV a molecule (47% to 57% of the mean size). Their spread doesn't show this error, and how it's shared among the steps is unknown.", "A random 75 early fragments were searched again, about three times as hard and from another seed. In rev-vdW-DF2 that found a state over 0.1 eV lower (3% of a mean formation energy) in 6 of them, by at most 0.8 eV. The larger ones among them had had about 50 to 65 starts on PET-MAD, where later ones have 112."], "first_starts_that_became_something_else_on_PET-MAD": {"AlH2F* + H*": 8}, "formation_energy_eV": {"reaction": "Al(solid) + HF(g) + H2(g) → AlH3F*", "rev-vdW-DF2": -3.62, "r²SCAN+rVV10": -3.89, "optB88-vdW": -3.84, "RPBE": -3.01, "range": "0.88 eV, 25% of their mean size (0.27 eV without RPBE)", "signs": "agree"}, "in_rev-vdW-DF2": {"bonded": "Al to 4 Al and 1 Ru; F to 1 Al; H to 1 Al (×3)", "bonds_to_the_slab_Å": {"Al1–Al(s)": [2.6, 2.62, 2.62, 2.69], "Al1–Ru(s)": [2.62], "F2–Al(s)": [1.88], "H3–Al(s)": [1.81], "H4–Al(s)": [1.81], "H5–Al(s)": [1.81]}, "own_bonds_Å": {"Al1–F2": 1.87, "Al1–H3": 1.75, "Al1–H4": 1.74, "Al1–H5": 1.75}, "bader_charge_e": -1.22, "bader_charges_e": {"Al1": 2.21, "F2": -0.95, "H3": -0.82, "H4": -0.83, "H5": -0.82}, "work_function_eV": {"clean": 3.36, "with_it": 3.76}, "d_band_centre_of_the_bonded_atoms_when_clean_eV": -1.24, "largest_move_of_a_slab_atom_Å": 0.18, "structure_Å": "Al1 0.00 0.00 1.54; F2 0.36 -1.79 1.93; H3 -1.69 -0.33 1.87; H4 -0.34 1.68 1.85; H5 1.69 0.35 1.87; Ru(s) 0.01 -0.06 -1.08; Al(s) -0.42 2.12 0.10; Al(s) 2.17 0.38 0.12; Al(s) -2.15 -0.49 0.12; Al(s) 0.45 -2.23 0.10"}, "run_times": ["a search for a fragment's poses with the learned potential PET-MAD (89 atoms): 183 s on 16 vCPUs (Intel Xeon).", "relaxations with a learned potential, and not DFT (89 atoms): 10 s on one shared H100.", "rev-vdW-DF2 relaxation of a slab, 3 runs (84 to 89 atoms): 28 to 200 s each on 16 vCPUs (AMD EPYC, Intel Xeon).", "rev-vdW-DF2 single point on a slab, with a search for lower electronic states, 3 runs (84 to 89 atoms): 19 to 194 s each on 16 vCPUs (AMD EPYC).", "r²SCAN+rVV10 single point on a slab, with a search for lower electronic states, 2 runs (84 to 89 atoms): 89 to 412 s each on 16 vCPUs (AMD EPYC, Intel Xeon).", "optB88-vdW single point on a slab, with a search for lower electronic states, 2 runs (84 to 89 atoms): 35 to 42 s each on 16 vCPUs (AMD EPYC).", "RPBE single point on a slab, with a search for lower electronic states, 2 runs (84 to 89 atoms): 21 to 94 s each on 16 vCPUs (AMD EPYC, Intel Xeon).", "rev-vdW-DF2 force constants of an adsorbate by finite differences in the DFT code (89 atoms): 323 s on 16 vCPUs (AMD EPYC)."]}